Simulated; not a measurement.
{"material": "amorphous SiO₂/largely crystalline HfO₂ with an oxide layer of 50% C and 50% Dy", "family": "dipole layers between amorphous silica and largely crystalline hafnia", "design": {"dopant": "Dy", "codopant": "C", "share": 50}, "added_cations_1e14_per_cm2": {"C": 3.63, "Dy": 3.63}, "method": "Learned potentials made this structure. NEP89 quenched the two films, and PET-MAD relaxed them, and then, with every mass set to 25 u, melted the middle of the stack at 5000 K, held it at 3200 K for 4.5 ps, cooled it to 1400 K in 9 ps and then to 100 K, and relaxed it. r²SCAN in our DFT code at 500 eV (PAW, Γ point, dipole correction) then relaxed it for up to 12 steps, towards 0.12 eV/Å. Atoms tagged 0 stayed where the potentials put them, and those tagged 2 moved as one body. The undoped stacks' and crystalline oxides' values were calculated beforehand in our DFT code, with the same PAW files. A threshold shift is the vacuum step of a blank, which is the same stack with a layer of HfO₂, less this stack's. The learned potential is poor for open 4f shells, so it melted Y in place of Dy, and only the DFT relaxation tells the two apart. There Dy is trivalent, with its 4f electrons held in the core, so their levels are left out of the gap. In trials with C alone, no chain of bonds joined the silica to the hafnia in 12 of 16 cells. The shift of such a cell is that of two separate faces with the oxide between them, and not of a bonded gate stack. About half of the carbon was free CO₂.", "check_against_measurements": "This method missed its check: for six elements, differences between mean shifts were 0.32 V off, where 0.25 was allowed and predicting no change gives 0.44. That supports a large change's direction, and not its size. The other quantities are unchecked. No measured shift was compared for C. Measured with Dy alone, in other stacks: about −0.25 V from a 1 nm cap, of which an unknown share reached the interface (Van Elshocht et al., Journal of Vacuum Science and Technology B 27, 209, 2009).", "limits": "There is no silicon channel, gate metal or fixed charge, and the layer was put at the interface by hand. The potentials have no explicit long-range electrostatics. PET-MAD's energies favour large dipoles more than r²SCAN's do, so it probably exaggerates differences between layers. The slab's free faces can set its gap. The melt's height is fixed by an assumed volume for each oxide, which the added thickness mostly repeats.", "note": "This is one small glass. Its step scatters from glass to glass by 0.6 to 1.2 V, depending on the layer, so only the mean of many is a prediction. A state's shares are as our DFT code divides it among the atoms, and another division would give other shares.", "caution": "Some of these results are doubtful; see the notes after them.", "zero_of_the_shifts": "The blank only adds HfO₂ to HfO₂, which should shift nothing, yet its vacuum step lies 0.26 ± 0.05 V from that of the stack with no layer, for an unknown cause. So the zero of these shifts is unsure by about that much, and those from the blank were mostly more negative than the measured ones.", "threshold_shift_of_all_cells_V": {"mean": -0.302, "standard_error": 0.087, "cells": 124, "mean_from_the_stack_with_no_layer": -0.033}, "r2SCAN": {"vacuum_step_hafnia_less_silica_eV": -1.383, "slab_gap_eV": 4.489, "highest_filled_state_shares": {"O": 0.95, "Si": 0.0, "Hf": 0.05, "Dy": 0.0, "C": 0.0}, "lowest_empty_state_shares": {"O": 0.39, "Si": 0.0, "Hf": 0.61, "Dy": 0.0, "C": 0.0}, "threshold_shift_V": -0.319, "largest_force_left_eV_per_angstrom": 1.527, "dopants": {"C": {"effective_coordination_number": 2.47, "oxygen_bond_angstrom": 1.224, "share_of_its_oxygens_on_Si": 0.0, "share_of_its_oxygens_on_Hf": 0.2}, "Dy": {"effective_coordination_number": 5.44, "oxygen_bond_angstrom": 2.268, "share_of_its_oxygens_on_Si": 0.33, "share_of_its_oxygens_on_Hf": 0.58}}, "Si_O_Si_bridges": 44, "oxygens_on_one_Si": 8, "O_O_bonds": 0}, "structure_from_the_learned_potentials": {"cell_angstrom": [10.5, 10.5, 30.0], "elements": "O O O O O Si Si Si Si O Si Si O O O O O O O O Si Si O O Si Si O O O O Si O O Si Si O O Si O O Si Si Si Si O Si O O O O O O Si Si O O O Si O O O O O Si O O O O O Si O O Hf O Hf Hf Hf Hf O O O O O O O O O O O Hf O O O O O O O O O O O O O O Hf Hf Hf O O O O O Hf Hf Hf O O O O O Hf Hf Hf Hf Hf Hf O Hf O Hf Hf O O O O O Hf Hf O O Hf O O O Dy Dy C Dy O O C O O O O O O O O O O O O C C Dy", "tags": "0110100111100100111001010110001111000011111110111000011100000000001110012211112111212112212221211212122112122121212112121221222211221111212221121111111111111111111111", "positions_angstrom": [[1.5, 6.109, 8.759], [10.48, 2.103, 11.674], [0.984, 10.09, 11.459], [9.453, 1.032, 5.432], [0.028, 8.079, 12.9], [4.208, 8.184, 6.437], [9.647, 2.476, 6.227], [8.373, 5.068, 14.014], [0.92, 8.474, 11.651], [3.995, 9.3, 10.854], [8.005, 4.839, 9.658], [3.072, 6.487, 8.626], [7.533, 4.379, 8.129], [9.186, 4.053, 12.971], [8.498, 3.562, 5.814], [2.8, 2.696, 7.751], [1.879, 1.422, 9.875], [1.533, 4.644, 11.404], [5.149, 7.08, 12.079], [9.347, 2.106, 7.79], [7.524, 4.675, 6.542], [9.08, 2.923, 11.786], [7.769, 8.031, 7.871], [3.751, 2.901, 14.609], [6.704, 9.218, 7.901], [0.047, 6.766, 9.104], [7.47, 6.064, 13.077], [3.265, 4.152, 5.667], [8.193, 6.123, 6.158], [9.105, 8.671, 5.631], [2.525, 9.143, 17.237], [4.891, 2.487, 11.927], [9.612, 0.578, 9.85], [6.253, 1.602, 12.197], [9.963, 10.041, 5.944], [0.976, 9.902, 5.424], [5.645, 8.907, 6.716], [2.952, 1.328, 8.616], [6.063, 1.907, 13.863], [4.053, 9.749, 17.462], [6.151, 5.77, 12.163], [3.859, 7.727, 11.288], [0.516, 0.917, 10.662], [4.833, 3.124, 13.477], [9.266, 5.879, 9.597], [2.338, 2.895, 6.195], [6.641, 3.285, 17.234], [3.717, 6.688, 10.072], [6.762, 5.335, 10.663], [3.351, 7.867, 7.79], [0.69, 3.065, 6.062], [9.98, 10.101, 7.566], [4.397, 5.188, 6.305], [5.058, 10.22, 10.062], [5.95, 9.125, 9.305], [5.315, 4.645, 13.05], [5.934, 4.643, 6.102], [2.359, 10.478, 6.039], [3.961, 5.355, 7.873], [3.424, 9.337, 5.617], [2.252, 0.192, 7.671], [2.692, 1.472, 5.444], [4.458, 0.77, 8.88], [8.807, 7.499, 6.764], [10.143, 7.243, 7.627], [4.354, 6.725, 5.69], [0.351, 7.875, 10.239], [8.674, 3.544, 10.356], [6.029, 0.365, 11.197], [9.003, 0.622, 8.347], [7.481, 0.161, 7.918], [2.402, 7.79, 12.018], [4.015, 5.07, 24.147], [5.165, 3.319, 24.572], [8.341, 8.686, 20.378], [5.593, 3.27, 19.154], [7.843, 4.939, 17.004], [10.419, 0.123, 18.58], [10.415, 3.329, 24.576], [1.635, 10.33, 20.879], [6.662, 6.468, 17.094], [1.574, 3.332, 20.906], [2.723, 3.327, 24.523], [9.472, 5.067, 18.465], [5.486, 5.07, 22.758], [9.392, 3.435, 20.694], [6.884, 6.816, 20.827], [5.485, 8.572, 22.755], [10.412, 10.328, 24.571], [5.485, 10.106, 19.07], [7.97, 10.326, 24.521], [8.012, 8.576, 22.564], [5.486, 1.574, 22.753], [1.41, 1.682, 18.954], [2.72, 10.324, 24.518], [9.376, 10.477, 20.447], [1.625, 4.979, 18.983], [2.764, 1.579, 22.563], [4.122, 10.49, 20.47], [2.763, 8.578, 22.559], [9.37, 1.874, 18.763], [5.162, 10.323, 24.568], [5.16, 6.821, 24.57], [6.572, 1.375, 19.035], [5.949, 6.79, 18.971], [1.351, 10.329, 23.045], [2.877, 1.618, 20.368], [8.014, 5.075, 22.566], [10.411, 6.825, 24.572], [4.042, 1.954, 18.5], [7.969, 6.829, 24.521], [4.112, 3.241, 20.665], [6.604, 3.323, 23.046], [8.108, 1.586, 20.418], [1.354, 3.329, 23.047], [2.083, 8.103, 16.098], [6.969, 8.698, 18.838], [8.015, 1.578, 22.565], [6.87, 10.244, 20.919], [7.972, 3.326, 24.523], [2.947, 4.948, 20.459], [4.013, 8.572, 24.144], [9.263, 8.576, 24.149], [8.331, 5.137, 20.51], [6.6, 6.822, 23.047], [9.266, 5.075, 24.15], [2.719, 6.828, 24.514], [4.018, 1.572, 24.147], [1.942, 6.868, 20.856], [0.268, 3.407, 19.181], [6.602, 10.324, 23.046], [0.235, 8.578, 22.759], [4.522, 5.336, 19.267], [6.807, 3.267, 20.876], [9.273, 5.866, 15.117], [7.016, 4.937, 19.014], [9.267, 1.578, 24.15], [2.894, 8.753, 20.51], [0.236, 1.581, 22.76], [2.764, 5.072, 22.561], [1.349, 6.826, 23.043], [9.769, 8.702, 18.792], [4.596, 8.151, 19.645], [0.235, 5.077, 22.757], [2.726, 1.888, 16.702], [0.366, 7.453, 14.835], [0.182, 2.801, 16.091], [0.43, 6.861, 19.05], [9.605, 8.936, 15.764], [2.022, 8.473, 18.681], [8.946, 10.001, 15.855], [9.434, 3.09, 16.07], [9.087, 0.283, 16.908], [7.822, 1.944, 12.106], [3.655, 4.209, 16.949], [1.271, 5.413, 13.572], [9.436, 6.835, 20.621], [0.919, 3.363, 17.028], [7.416, 4.189, 14.997], [3.282, 5.784, 15.298], [8.12, 10.421, 14.984], [1.555, 10.475, 17.127], [0.752, 2.017, 15.305], [1.399, 5.03, 12.48], [3.474, 4.974, 16.087], [7.534, 2.016, 15.675]]}, "structure_after_r2SCAN": {"cell_angstrom": [10.5, 10.5, 30.0], "elements": "O O O O O Si Si Si Si O Si Si O O O O O O O O Si Si O O Si Si O O O O Si O O Si Si O O Si O O Si Si Si Si O Si O O O O O O Si Si O O O Si O O O O O Si O O O O O Si O O Hf O Hf Hf Hf Hf O O O O O O O O O O O Hf O O O O O O O O O O O O O O Hf Hf Hf O O O O O Hf Hf Hf O O O O O Hf Hf Hf Hf Hf Hf O Hf O Hf Hf O O O O O Hf Hf O O Hf O O O Dy Dy C Dy O O C O O O O O O O O O O O O C C Dy", "tags": "0110100111100100111001010110001111000011111110111000011100000000001110012211112111212112212221211212122112122121212112121221222211221111212221121111111111111111111111", "positions_angstrom": [[1.5, 6.109, 8.759], [10.492, 2.209, 11.564], [0.932, 10.148, 11.487], [9.453, 1.032, 5.432], [-0.095, 8.023, 12.694], [4.208, 8.184, 6.437], [9.647, 2.476, 6.227], [8.3, 5.206, 13.681], [0.891, 8.523, 11.559], [3.91, 9.394, 10.764], [7.984, 4.886, 9.619], [3.072, 6.487, 8.626], [7.533, 4.379, 8.129], [9.234, 4.226, 12.76], [8.498, 3.562, 5.814], [2.8, 2.696, 7.751], [1.879, 1.422, 9.863], [1.832, 4.693, 11.87], [5.173, 7.315, 11.95], [9.347, 2.106, 7.79], [7.524, 4.675, 6.542], [9.074, 2.97, 11.723], [7.769, 8.031, 7.871], [3.538, 3.136, 14.063], [6.704, 9.218, 7.901], [0.057, 6.768, 9.091], [7.475, 6.248, 12.753], [3.265, 4.152, 5.667], [8.193, 6.123, 6.158], [9.105, 8.671, 5.631], [2.292, 9.621, 16.701], [5.085, 2.674, 11.593], [9.6, 0.583, 9.849], [6.293, 1.686, 12.12], [9.963, 10.041, 5.944], [0.976, 9.902, 5.424], [5.645, 8.907, 6.716], [2.952, 1.328, 8.616], [5.894, 2.12, 13.708], [3.833, 10.185, 16.829], [6.108, 5.971, 11.924], [3.807, 7.837, 11.232], [0.507, 0.958, 10.64], [4.782, 3.327, 13.104], [9.314, 5.848, 9.614], [2.338, 2.895, 6.195], [6.329, 3.818, 16.739], [3.674, 6.721, 10.081], [6.696, 5.51, 10.442], [3.351, 7.867, 7.79], [0.69, 3.065, 6.062], [9.98, 10.101, 7.566], [4.397, 5.188, 6.305], [5.07, 10.255, 10.057], [5.961, 9.145, 9.316], [5.226, 4.86, 12.754], [5.934, 4.643, 6.102], [2.359, 10.478, 6.039], [3.961, 5.355, 7.873], [3.424, 9.337, 5.617], [2.252, 0.192, 7.671], [2.692, 1.472, 5.444], [4.458, 0.77, 8.88], [8.807, 7.499, 6.764], [10.143, 7.243, 7.627], [4.354, 6.725, 5.69], [0.382, 7.966, 10.12], [8.486, 3.529, 10.334], [6.024, 0.373, 11.23], [9.003, 0.622, 8.347], [7.481, 0.161, 7.918], [2.365, 7.885, 11.99], [3.928, 5.538, 23.51], [5.078, 3.786, 23.935], [8.211, 9.118, 19.72], [5.394, 3.766, 18.584], [7.65, 5.373, 16.479], [10.286, 0.491, 17.906], [10.328, 3.796, 23.939], [1.566, 10.85, 20.354], [6.471, 6.895, 16.498], [1.428, 3.773, 20.246], [2.636, 3.794, 23.886], [9.349, 5.53, 17.87], [5.398, 5.538, 22.121], [9.248, 3.861, 20.025], [6.794, 7.32, 20.202], [5.397, 9.039, 22.118], [10.324, 10.795, 23.934], [5.349, 10.541, 18.374], [7.882, 10.794, 23.884], [7.924, 9.043, 21.927], [5.399, 2.041, 22.116], [1.245, 2.034, 18.318], [2.633, 10.791, 23.881], [9.277, 10.897, 19.763], [1.478, 5.407, 18.332], [2.677, 2.046, 21.926], [4.028, 10.967, 19.787], [2.675, 9.045, 21.922], [9.209, 2.287, 18.071], [5.075, 10.79, 23.931], [5.073, 7.288, 23.934], [6.477, 1.742, 18.213], [5.797, 7.24, 18.364], [1.263, 10.796, 22.408], [2.728, 2.07, 19.725], [7.926, 5.542, 21.929], [10.324, 7.292, 23.935], [3.852, 2.495, 17.858], [7.881, 7.296, 23.884], [3.946, 3.7, 20.095], [6.517, 3.79, 22.409], [7.971, 2.006, 19.732], [1.266, 3.796, 22.41], [1.729, 8.239, 16.027], [6.8, 9.124, 18.2], [7.928, 2.045, 21.928], [6.761, 10.723, 20.254], [7.885, 3.794, 23.886], [2.786, 5.393, 19.814], [3.926, 9.039, 23.507], [9.176, 9.043, 23.512], [8.288, 5.626, 19.881], [6.512, 7.29, 22.41], [9.179, 5.542, 23.513], [2.632, 7.295, 23.877], [3.931, 2.04, 23.51], [1.857, 7.345, 20.165], [0.128, 3.812, 18.517], [6.514, 10.791, 22.409], [0.147, 9.045, 22.122], [4.386, 5.74, 18.642], [6.658, 3.613, 20.222], [9.085, 6.036, 14.853], [6.89, 5.427, 18.484], [9.18, 2.045, 23.513], [2.792, 9.268, 19.923], [0.149, 2.049, 22.123], [2.677, 5.54, 21.924], [1.262, 7.294, 22.406], [9.545, 9.089, 18.088], [4.372, 8.564, 18.928], [0.147, 5.544, 22.12], [2.586, 2.344, 15.961], [0.026, 7.69, 14.7], [0.036, 3.16, 15.454], [0.384, 7.362, 18.388], [9.028, 9.13, 15.191], [1.663, 9.38, 18.243], [8.377, 10.178, 15.454], [9.271, 3.283, 15.527], [8.904, 0.564, 16.303], [7.889, 1.95, 12.204], [3.503, 4.924, 16.128], [1.321, 5.595, 13.948], [9.38, 7.311, 19.98], [0.761, 3.736, 16.398], [7.252, 4.386, 14.587], [3.904, 6.7, 14.669], [7.243, 10.511, 14.939], [1.375, 10.901, 16.251], [0.654, 2.522, 14.578], [1.576, 5.13, 12.903], [3.707, 5.806, 15.388], [7.32, 2.259, 15.579]]}, "notes_on_the_results": {"known_limit": "Where our DFT code holds a lanthanide's 4f shell in the core, it uses pslibrary's PAW files with an added f projector. That projector was set by agreement with VASP, so a repeat in VASP isn't wholly independent. "}, "run_times": ["melt and quench of 2 cells with the learned potential PET-MAD, 64 runs (166 atoms): 3,417 to 6,874 s each on 4 vCPUs (AMD EPYC, Intel Xeon).", "r²SCAN relaxation in our DFT code, 124 runs (166 atoms): 164 to 922 s each on 16 vCPUs (AMD EPYC, Intel Xeon).", "HSE06 single point in our DFT code, 4 runs (166 atoms): 474 to 797 s each on 16 vCPUs (AMD EPYC, Intel Xeon)."]}